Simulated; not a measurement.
{"property": "core-level binding energies and their shifts (XPS)", "surface": "hydroxylated monoclinic HfO₂(-111), with 2.3 terminal OH and 2.3 bridging OH per nm²", "species": "CF4 (carbon tetrafluoride), adsorbed whole. 1 of its F is bonded to 1 Hf of the surface.", "structure_from": "r²SCAN+rVV10 in our DFT code relaxed it, after a search with a learned potential. It's the lowest structure found in which the adsorbate stays whole, and its reactions, which may lead lower, weren't searched for. In that functional it lies at -0.42 eV from the clean slab and the free adsorbate.", "series": ["Core levels after adsorption of the fluoromethanes on hydroxylated monoclinic HfO₂(-111), with 2.3 terminal OH and 2.3 bridging OH per nm², changing the number of F", "Core levels after adsorption of the fluorocarbons on hydroxylated monoclinic HfO₂(-111), with 2.3 terminal OH and 2.3 bridging OH per nm², changing the carbon frame", "Core levels after adsorption of CFx on hydroxylated monoclinic HfO₂(-111), with 2.3 terminal OH and 2.3 bridging OH per nm², changing the number of F", "Core levels after adsorption of compounds of C on hydroxylated monoclinic HfO₂(-111), with 2.3 terminal OH and 2.3 bridging OH per nm², changing the ligands", "Core levels after adsorption of the compounds MF4 on hydroxylated monoclinic HfO₂(-111), with 2.3 terminal OH and 2.3 bridging OH per nm², changing the central atom M", "Core levels after adsorption of CF4 on hydroxylated crystalline oxides, changing the oxide", "Core levels after adsorption of CF4 on hydroxylated HfO₂, changing its form and face", "Core levels after adsorption of CF4 on the metals, nitrides and oxides that meet in selective deposition, changing the surface", "Core levels after adsorption of CF4 on monoclinic HfO₂(-111), changing how the surface is ended"], "slab": "The slab was cut from the bulk crystal, with 3 trilayers, of which the lowest is held. Water was split on it, at places that were sought with the learned potential PET-MAD and ranked in r²SCAN+rVV10. Its back has the same ending, which is held too. Here its cell has 12 H, 78 O, 36 Hf, C and 4 F in all, on 1.31 nm², which makes 0.76 of the added species per nm². A terminal OH can lean over to bridge two Hf at almost no change of energy, so an adsorbate can move it. On the like face of ZrO₂ every OH is bridging.", "definition": "A binding energy is the energy that takes one electron out of that atom's core shell, with the other electrons relaxed and the nuclei held, as in the main line of an X-ray photoelectron spectrum (XPS). It counts from the clean face's vacuum level, with the substrate's own lines held where they are on the clean face, as spectra are aligned in practice. A measured spectrum counts from the sample's Fermi level, and so lies several eV lower, so it's the distances between the lines here, the substrate's included, that compare with one. A shift is this line less the other, so that a positive one is a higher binding energy. Its initial-state part is the change in the depth of the shell's Kohn–Sham level without a hole, and its final-state part is the rest, which is negative where the hole is better screened. Satellites, multiplets and vibrations are left out.", "method": "Plane-wave PAW DFT in VASP 6.6.1, in r²SCAN, HSE06 and PBEsol, all on that one structure, with a cutoff of 450 eV, real-space projectors, Gaussian smearing of 0.05 eV, the Γ point, and the Coulomb kernel cut off across the vacuum. The PAW files are H, O, Hf_sv_GW, C and F. Each energy is the difference of two self-consistent total energies, with and without the hole (ΔSCF). The hole is spherical and has no spin, and the rest of the core is frozen. The runs have no spin. The electron leaves the slab. Our own classical correction turns the thin slab, with a hole in every cell, into a thick solid with one hole. It treats the hole as a charge in a layered dielectric (after Komsa and Pasquarello, Phys. Rev. Lett. 110, 095505, 2013), whose permittivity is the slab's own answer to a field in r²SCAN. With a hole the bands' fillings are held, with few or no empty bands, so VASP's warnings of too few bands and of their order are expected. The energy is minimised until a step gains under 3 meV, or for at most 16 steps (twice, if those still gain over 30), in PBEsol from the ground state's orbitals, and then in each other functional from the last one's. That aims at the state which grows out of the ground state, though where the hole pulls an empty level down, electrons can drift into it. Charges are Bader's, from critic2, and count the hole's own. They're only a rough guide to a shift, since a hole makes its atom's basin swell, and the border between two atoms of one element moves easily. So a species' gain of Bader electrons overstates what the hole draws from the slab, most of all where its atom is bonded to the surface. A bond here is a distance within about 0.4 Å of the sum of two covalent radii.", "scale": "The calculation gives only differences, so each functional is made to match one measured line of each element, which no shift depends on: F 1s at 694.31 eV in HF gas (as given by Beach, 1985); C 1s at 290.84 eV in CH4 gas (as given by Wang and Chong, 2025); Hf 4f7/2 at 14.2 eV from the Fermi level in hafnium (as given by the X-Ray Data Booklet), with HSE06 made to match r²SCAN on HfCl4 gas instead; O 1s at 539.9 eV in H2O gas (as given by Ozaki et al., 2016). ", "known_errors": "Our lab check was on OH, water and small molecules on oxides, half of them on TiO₂. r²SCAN missed 14 measured shifts between two lines of one element in one sample by 0.30 eV on average, or 11% of their mean size (HSE06 by 0.31 eV and PBEsol by 0.29 eV), and by 1.1 at most, and had the right sign in 14 of the 14 of 0.2 eV or more. It missed 4 distances between lines of unlike elements by 0.34 eV on average, or 0.16% (HSE06 by 0.26 eV and PBEsol by 0.53 eV), and by 0.5 at most. That met our own marks. It had no case like this one, with such a species on this sort of substrate, so these values' errors may be larger. A transition metal's own line in a compound is less sure: r²SCAN missed 6 measured shifts of Ti, Cr, Fe and Co between gases by 0.45 eV on average, or 18% (HSE06 by 0.30 eV). The scale of Hf is set in a metallic crystal, and carries over to other materials less well. On such scales r²SCAN's binding energies of gases were off from measurements by -0.1 to +0.1 eV for Sn, -1.2 to -0.3 eV for Ti, -1.1 to -0.3 eV for Cr, +0.3 to +0.4 eV for Fe and +0.2 to +0.9 eV for Co (at most 0.3%), and no other element was tested. A distance between such a line and another element's has that error too, and shifts between like compounds should be surer. On the molecules by which we chose the PAW files, r²SCAN's shifts differed on average from those of all-electron PySCF, whose whole core relaxes, by 0.03 eV for F (3%; 8 molecules; 0.01 eV in the final-state part alone), 0.05 eV for C (1%; 10 molecules; 0.03 eV in the final-state part alone), 0.04 eV for Hf (2%; 3 molecules; 0.25 eV in the final-state part alone) and 0.03 eV for O (2%; 8 molecules; 0.05 eV in the final-state part alone). In tests on a few insulators and semiconductors, a line moved by 0.03 eV on average and 0.16 at most with the holes twice as far apart, at the same coverage (21 holes, in PBEsol); by 0.03 eV on average and 0.10 at most with a thicker slab (9 holes, in PBEsol); by 0.01 eV on average and 0.08 at most with a finer k-mesh (15 holes, in PBEsol); by 0.03 eV on average and 0.13 at most with a cutoff of 600 eV and exact projectors (9 holes, in r²SCAN). Between our thin slabs of one compound, the distance of the substrate's own lines from each other varies by up to about 0.4 eV (0.7 in SrTiO₃). No shift of a surface species from a free molecule was checked against measurements, and such a one also has the error of the face's vacuum level. The lines are for this coverage, and include the field of the species in the other cells. In three PBEsol tests outside metals, a quarter of the coverage moved a line by 0.14 to 0.37 eV, or 14 to 27% of the species' change to the vacuum level. A line also depends on its structure: bonds 0.02 Å shorter moved one molecule's Hf 4f by 0.22 eV.", "substrate": {"about": "Its own lines are of a hole on one atom near the clean slab's middle, which is only 5 Å under its outermost atoms, moved by their initial-state shifts to the mean of that element's atoms there.", "binding_energy_eV": {"Hf 4f7/2": {"r²SCAN": 21.33, "HSE06": 21.31, "PBEsol": 20.97}, "O 1s": {"r²SCAN": 535.2, "HSE06": 535.2, "PBEsol": 535.35}}, "standard_deviation_of_those_atoms'_levels_in_r²SCAN_eV": {"Hf": 0.05, "O": 0.21}, "electronic_permittivity_in_the_slab's_middle_in_r²SCAN": 4.5, "change_of_the_vacuum_level_from_the_clean_face's_in_r²SCAN_eV": -0.16}, "lines": [{"line": "F 1s", "atom": "F1", "which_is": "F in CF4, bonded to C, and to Hf of the surface", "atoms_like_it_with_itself": 1, "bond_lengths_ang": {"C": [1.35], "surface Hf": [2.6]}, "height_over_the_clean_face's_outermost_heavy_atom_ang": 0.7, "binding_energy_eV": {"r²SCAN": 694.43, "HSE06": 694.45, "PBEsol": 694.26}, "shifts": [{"from": "free CF4's F bonded to C", "eV": {"r²SCAN": -0.96, "HSE06": -0.97, "PBEsol": -1.07}, "initial-state_part_in_r²SCAN_eV": 0.72, "final-state_part_in_r²SCAN_eV": -1.68}], "in_r²SCAN": {"bader_charge_without_and_with_the_hole_e": [-0.67, 0.05], "species'_gain_of_bader_electrons_with_the_hole": 0.07, "correction_for_the_hole's_images_already_included_eV": 2.7}}, {"line": "C 1s", "atom": "C2", "which_is": "C in CF4, bonded to 4 F", "atoms_like_it_with_itself": 1, "bond_lengths_ang": {"F": [1.31, 1.32, 1.32, 1.35]}, "height_over_the_clean_face's_outermost_heavy_atom_ang": 1.6, "doubt": "Its energy was slow to settle, probably as electrons drifted into a level that the hole pulls down. So every functional's value may include some or all of that transfer, and a measured line may be split, or lie higher. ", "binding_energy_eV": {"r²SCAN": 300.96, "HSE06": 301.26, "PBEsol": 300.54}, "shifts": [{"from": "free CF4's C bonded to 4 F", "eV": {"r²SCAN": -0.76, "HSE06": -0.73, "PBEsol": -0.86}, "initial-state_part_in_r²SCAN_eV": 0.59, "final-state_part_in_r²SCAN_eV": -1.35}], "in_r²SCAN": {"bader_charge_without_and_with_the_hole_e": [2.62, 1.55], "species'_gain_of_bader_electrons_with_the_hole": 0.09, "correction_for_the_hole's_images_already_included_eV": 2.8}}, {"line": "F 1s", "atom": "F3", "which_is": "F in CF4, bonded to C", "atoms_like_it_with_itself": 3, "bond_lengths_ang": {"C": [1.32]}, "height_over_the_clean_face's_outermost_heavy_atom_ang": 1.8, "binding_energy_eV": {"r²SCAN": 694.66, "HSE06": 694.69, "PBEsol": 694.52}, "shifts": [{"from": "free CF4's F bonded to C", "eV": {"r²SCAN": -0.73, "HSE06": -0.73, "PBEsol": -0.81}, "initial-state_part_in_r²SCAN_eV": 0.49, "final-state_part_in_r²SCAN_eV": -1.22}], "in_r²SCAN": {"bader_charge_without_and_with_the_hole_e": [-0.65, 0.08], "species'_gain_of_bader_electrons_with_the_hole": 0.05, "range_of_the_like_atoms'_initial-state_shifts_from_this_one_eV": [-0.01, 0.09], "correction_for_the_hole's_images_already_included_eV": 2.84}}, {"line": "Hf 4f7/2", "atom": "Hf4", "which_is": "surface Hf bonded to 6 O, and to F of the species", "atoms_like_it_with_itself": 1, "bond_lengths_ang": {"O": [1.98, 2.1, 2.12, 2.13, 2.16, 2.24], "species F": [2.6]}, "height_over_the_clean_face's_outermost_heavy_atom_ang": -1.9, "binding_energy_eV": {"r²SCAN": 21.54, "HSE06": 21.54, "PBEsol": 21.19}, "shifts": [{"from": "the substrate's own line", "eV": {"r²SCAN": 0.21, "HSE06": 0.24, "PBEsol": 0.22}, "initial-state_part_in_r²SCAN_eV": 0.13, "final-state_part_in_r²SCAN_eV": 0.08}], "in_r²SCAN": {"bader_charge_without_and_with_the_hole_e": [2.64, 2.78], "correction_for_the_hole's_images_already_included_eV": 2.24}}], "agreement_of_the_functionals": {"shifts_whose_sign_they_agree_on": 4, "shifts_whose_sign_they_disagree_on": 0, "their_mean_span": "0.09 eV, or 13% of the shifts' mean size"}, "clean_face's_top_atoms'_binding_energies_in_r²SCAN_eV": ["Hf bonded to 7 O, 1.9 Å deep: 21.28", "Hf bonded to 7 O, 2.2 Å deep: 21.59", "Hf bonded to 6 O, 1.9 Å deep: 21.52"], "structure": {"about": "In Å, with z along the outward normal. The atoms with lines are numbered, and the rest of the species and the slab's nearest atoms follow.", "cell_ang": [[11.87, 0.0, 0.0], [-4.945, 11.033, 0.0], [0.0, 0.0, 24.0]], "atoms": ["F1 0.00 0.00 0.00", "C2 -0.45 -0.83 0.96", "F3 -1.72 -0.56 1.18", "Hf4 -0.46 0.15 -2.56", "F 0.25 -0.61 2.05", "F -0.32 -2.08 0.58", "O -0.41 -0.06 -4.53", "O 1.56 0.71 -2.40", "O -1.71 -1.41 -1.83", "O 0.64 -1.67 -2.61", "O -0.90 2.19 -1.99", "O -2.53 0.60 -3.30", "H 1.59 -3.29 -0.88", "H -2.46 1.91 -0.11", "O 2.38 -1.71 -0.64", "O 1.08 -4.03 -1.29", "Hf -0.61 -3.27 -2.34", "H -4.02 0.40 -0.89", "Hf 2.64 -1.13 -2.58", "Hf -2.20 0.73 -5.39", "Hf -3.49 -1.38 -2.88", "Hf -2.97 2.55 -2.58", "O -3.25 1.95 -0.65", "O 1.04 3.16 -3.81"]}, "run_times": ["the ground state of a slab in VASP, in PBEsol and then r²SCAN and then HSE06, with its answer to a field (131 atoms): 2,650 s on 16 vCPUs (Intel Xeon).", "a core hole of a slab in VASP, in PBEsol and then r²SCAN and then HSE06, 4 runs (131 atoms): 2,102 to 2,951 s each on 16 vCPUs (AMD EPYC)."]}